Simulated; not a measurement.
{"formula": "SiTe", "space_group": "Cmc2_1", "property": "point defect", "of": {"defect": "Te vacancy"}, "method": {"name": "r²SCAN+rVV10 supercell at one k-point, searched from several starting structures in PBEsol, corrected for its size, and set against HSE06's band edges", "program": "VASP 6.6.1, with our DFT code for the band edges and the permittivity, and pydefect 0.10.1 for the correction", "known_error": "Seven anion vacancies' levels were 0.6 eV from measured ones on average; formation energies were 0.5 eV off for Schottky and Frenkel pairs, nearly all in halides, and a like calculation of neutral oxygen vacancies was 0.8 eV off."}, "notes": ["Charges from +2 to −2 were calculated, in a supercell of 48 atoms whose images lie 11.5 Å apart. There, at one mean-value k-point, away from Γ, VASP relaxed 15 defect structures with PBEsol, and then, with r²SCAN+rVV10, the best at each charge that the defect held. A relaxation stops, often at its first step in the second functional, once it is predicted to gain under 4 meV more in the first or 8 meV in the second, and that gain is counted. One that runs out of steps may have up to 50 meV left. The size correction (after Kumagai and Oba) uses a static permittivity of 9.4 to 15.7 by axis.", "Only the nearest neighbours are listed, so longer bonds may be left out.", "The remaining notes are on the crystal's structure and ground state.", "Without spin–orbit coupling, a narrow gap in r²SCAN+rVV10 of a compound of Sb, Te, Hg or Tl can be too wide as well as too narrow."], "caution": "Some of these results are doubtful; see the notes after them.", "structure": {"cell": {"a": 3.839, "b": 14.692, "c": 4.066}, "sites": [["Si", "4a", 0, 0.0414, 0], ["Te", "4a", 0, 0.3496, 0.3936]], "relaxed_in": "r²SCAN+rVV10", "starting_structure": "a calculated one from the Alexandria database"}, "values": {"stable_charges": null, "transition_levels": null, "formation_energy_with_fermi_level_at_valence_band_top_eV": null, "formation_energy_with_fermi_level_in_mid_gap_eV": null}, "ground_state": {"method": "r²SCAN+rVV10", "program": "our DFT code", "energy_above_hull_meV_per_atom": 58, "magnetic_order": "none"}, "notes_on_the_results": {"notes": ["The band edges are HSE06's, by our DFT code, 1.0 eV apart. Aligned by the mean electrostatic potential, HSE06's valence-band top lies 0.24 eV below r²SCAN+rVV10's, and its conduction-band bottom 0.09 eV above r²SCAN+rVV10's, whose gap is 0.65 eV with the supercell's settings. These values leave out spin–orbit coupling, which narrows the ground state's gap by 0.06 eV. Unless it is said below, a deep level stays put while those edges move, so its depth changes by that edge's shift.", "The defect's levels aren't settled, since at a charge of +2 and −2 the whole cell rearranged. Started from the same rearrangement, the perfect supercell gains nothing that matters in PBEsol, so the rearrangement is the defect's own, and reaches too far for this cell.", "The study goes on without counting those runs of the defect, so none of the numbers below is settled. That leaves no calculated state at a charge of +2, though one there may be stable. It may lie far lower, so any formation energy below may be far too high, and any charge beyond those that were calculated is a guess. As the Fermi level rises through the gap, the defect's charge goes from 0 to −1, then −2. (0/−1) lies 0.59 eV above the valence-band top and 0.40 eV below the conduction-band bottom. (−1/−2) lies 0.75 eV above the valence-band top and 0.24 eV below the conduction-band bottom.", "At a charge of 0, its 2 nearest Si (at first 2.54 Å away) move about 0.35 Å inwards. At a charge of −1, with one unpaired electron and 67% of the atoms' spin on two Si and one Te, its 2 nearest Si (at first 2.54 Å away) move by 0.3 to 0.6 Å inwards. At a charge of −2, one Si atom nearby moves 1.2 Å towards the site, and then has 3 Si at 2.39 to 2.45 Å, while one other Si atom moves 1.1 Å, and 6 atoms have between them formed 1 Si–Si bond of 2.45 Å and 2 Si–Te bonds of 2.61 to 2.79 Å.", "Formation energy, not settled: 1.82 eV with the Fermi level in mid-gap (1.82 eV at the valence-band top and 1.18 eV at the conduction-band bottom), under the conditions of growth that favour the defect most, with a chemical potential, counted from the element at 0 K, of −0.16 eV for Te, in equilibrium with elemental Si and solid Si₂Te₃ from our own calculations. These energies put the crystal 58 meV per atom above its competing phases of other formulas, so it is taken as level with them, which narrows the chemical potentials' range or fixes them.", "At a charge of −1 the defect can capture a hole from the valence-band top, which frees 0.59 eV. Its luminescence isn't settled, since its levels aren't, so these numbers are only for information. The atoms then move, by 4.3 amu^½ Å in mass-weighted distance, and give 0.25 eV to phonons, so the emission peaks at 0.34 eV. By the forces that set off that motion, the phonons' mean energy is 18 meV, and so the Huang–Rhys factor is 13. That makes the band 0.16 eV wide at half its height in the cold, and 0.27 eV at 300 K. The two states' parabolas cross 0.12 eV up, which is the classical barrier to capture without light. Any error in HSE06's gap passes into these energies.", "At a charge of +2, 0, −1 and −2 at least one starting structure didn't settle, or rearranged the whole cell, and is left out. That near the conduction-band bottom, and at so high a charge, (−1/−2) may not lie in the gap at all, given the error of the correction for the cell's size.", "These further numbers aren't settled. States at a charge of +2 and −2 aren't counted, since the whole cell rearranged. If they are counted, then by r²SCAN+rVV10's own states, at +2, 0, −1 and −2, (0/−2) lies 0.42 eV below the conduction-band bottom, and the uncounted state at a charge of +2 misses being stable by 0.06 eV. A carrier in a wide orbital is counted from its band edge there, and moves with it from r²SCAN to HSE06. The energy of so spread a hole depends on the cell. At its one k-point, the perfect crystal's highest filled level lies 0.17 eV below the valence-band top."]}, "run_times": {"this_property": ["Our DFT code, r²SCAN single point, 2 runs (4 atoms): 3 s (72 k-points) and 5 s (336 k-points) on 4 vCPUs.", "Our DFT code, r²SCAN single point with band energies, 3 runs (4 atoms): from 9 s (189 k-points, bands at 4 k-points) to 19 s (216 k-points, bands at 203 k-points) on 4 vCPUs (Intel Xeon), summing to 42 s.", "Our DFT code, HSE06 single point with band energies (4 atoms, 189 k-points, bands at 7 k-points): 2.0 min on 16 vCPUs (AMD EPYC).", "Our DFT code, r²SCAN DFPT Γ-point phonons, permittivity and Born charges with their ground state (4 atoms, 336 k-points, further k-points of its own for the field's response): 1.7 min on 4 vCPUs (Intel Xeon 6975P-C).", "pydefect, finite-size charge corrections, 16 runs: 2 to 3 s each on 4 vCPUs, summing to 36 s.", "Its runs, timed or not, include those on the perfect crystal, and any on an element, but not those behind its hull of competing phases."]}}